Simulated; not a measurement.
{"what": "Decomposition of WF3 in the gas", "formula": "WF3", "about": "The first step by which one uncharged molecule falls into two, in the gas, which competes with atomic layer deposition. Routes of several steps, chains of radicals, reactions between molecules and those on surfaces weren't searched, and any of them can be far faster. The molecule is a precursor, a co-reactant or a possible by-product of a cycle that deposits a conductor, and may never have been made. Formulas show which atoms are joined, and no multiple bonds.", "method": {"program": "The DFT code, in Gaussian basis sets, with all electrons and scalar relativity (X2C), but for the values that are marked as in plane waves.", "search": "The learned potential OrbMol-v2 searched each species' shapes, conformers and spins. It also ranked the breaking of every bond outside a ring, and the usual eliminations, in which an atom or group moves through a ring of up to six to another that then leaves. It sought the saddles of up to six with low products. DFT followed the loss of each ligand from a metal, and what the potential found likeliest of the rest. Retro-ene steps, those that break two bonds of a ring, and most within one alkyl group weren't searched.", "structures": "The lowest few forms of each low spin, and the saddles, were relaxed in PBE0-D3(BJ), which also gave the harmonic vibrations. That used x2c-TZVPPall on C and H, and the energies' basis on other atoms.", "energies": "Single points on those structures, each with a search for lower electronic states, in x2c-TZVPPall (quadruple zeta from K on) with added diffuse functions, and with no counterpoise correction. Open shells are unrestricted, and so is a singlet where that lowers it. Each species has the spin that is lowest in ωB97M-V, which is the main method, and a saddle has the molecule's. ωB97M(2) is a double hybrid, which can fail badly for a partly filled d shell.", "CCSD(T)": "On restricted Hartree–Fock orbitals, in x2c-TZVPPall, plus MP2's change on going to x2c-QZVPPall with added diffuse functions. Hf to Hg instead have cc-pwCVTZ-PP and cc-pwCVQZ-PP, with core potentials. The valence is correlated, with any shells just under it. It isn't extrapolated to a complete basis.", "plane_waves": "Four functionals that are used on metals' surfaces are shown for comparison, and enter no rate. They are PAW single points on the same structures and spins, with 10 Å or more between periodic images, and cutoffs centred on 510 or 570 eV. RPBE has no dispersion, and optB88-vdW is close kin to rev-vdW-DF2, so their agreement shows little.", "thermal_terms": "An ideal gas of rigid rotors with unscaled harmonic vibrations, in one conformer. The entropy of modes under about 100 cm⁻¹ is damped by Grimme's formula. All the methods share these terms, and the spin–orbit shift.", "charges_and_bond_orders": "Intrinsic charges come from the DFT code's own form of intrinsic atomic orbitals, and bond orders are Wiberg–Mayer indices in similar orbitals.", "rates": "A channel with a saddle has transition-state theory's rate, with no tunnelling. One without is a rough ceiling, as no path was calculated: the equilibrium constant, times the rate at which its products would rejoin at every collision of hard spheres 5 Å across. That ceiling and kT/h cap every channel. A barrier to rejoining, a change of spin or the need to line up can make the real rate lower by powers of ten. Each is then slowed to 100 Pa of N2 by Lindemann and Hinshelwood's formula, with strong collisions and harmonic states. They're forward rates alone, and an error of 10 kJ/mol changes one 8-fold at 300 °C. The shared entropies' error can be tenfold too, and isn't in the spread."}, "check_against_measurements": "On 30 measured transition metals' bond enthalpies (nearly all to F, Cl or methyl, and none of them to Zr or Hf), ωB97M-V is off by a mean of 18 kJ/mol (4.8%), and passes the marks that were set beforehand. Against 5 measured rates of silanes' and aluminium alkyls' eliminations at high pressure, the rates were off by a mean factor of 18.1 in ωB97M-V, 19.8 in PBE0-D3(BJ) and 86.0 in r²SCAN-D4. As free-energy barriers, in ωB97M-V, 8 differences between them of over 0.2 eV (0.68 on average) were 29% off, and 100% had the right sign. So ωB97M-V missed our pass mark (tenfold, with differences under 50% off and 85% right in sign). No transition metal's rate was checked, nor the slowing at low pressure.", "searched": {"starts_of_the_molecule": 42, "channels_ranked_by_the_learned_potential": 2, "saddles_sought": 0, "saddles_that_it_found": 0}, "doubts": ["Some of these results are doubtful; see the notes after them."], "channels": [{"reaction": "WF3 → WF2 + F", "how": "a ligand leaves the metal", "products_less_the_molecule": {"enthalpy_at_298_K_kJ_per_mol": {"ωB97M-V": 514.7, "PBE0-D3(BJ)": 544.1, "r²SCAN-D4": 574.6, "ωB97M(2)": 516.9, "CCSD(T)": 519.7}, "agreement": "They agree on its sign, and span 60 kJ/mol, or 12% of ωB97M-V's.", "the_same_in_plane_waves": {"rev-vdW-DF2": 554.5, "r²SCAN+rVV10": 577.0, "optB88-vdW": 548.8, "RPBE": 539.4}, "spin–orbit_shift_within_those_kJ_per_mol (self-consistent two-component PBE0's)": -8.4, "PBE0-D3(BJ)_entropy_at_298_K_and_1_bar_J_per_mol_K": 111}, "ceiling_on_the_forward_rate_at_300_°C": {"log10_per_s_in_100_Pa_of_N2": {"ωB97M-V": -32.8, "PBE0-D3(BJ)": -35.3, "r²SCAN-D4": -38.0, "ωB97M(2)": -33.0, "CCSD(T)": -33.2}, "in_ωB97M-V": {"at_high_pressure": {"log10_per_s": -31.3, "Arrhenius_energy_kJ_per_mol": 511, "log10_of_the_prefactor_per_s": 15.2}, "log10_of_the_share_of_10_Pa_of_this_reactant_that_this_step_alone_would_split_at_equilibrium": -18.6}}}], "these_channels_together": {"conditions": "10 Pa of the vapour in 100 Pa of N2. In ωB97M-V at 300 °C the fastest is WF3 → WF2 + F, which has only a ceiling. It's for single molecules, with no oligomer counted.", "fastest_of_them_at_300_°C": "the same in every method", "log10_of_the_ceiling_on_the_forward_rate_per_s": {"100 °C": {"ωB97M-V": -57.3, "PBE0-D3(BJ)": -61.3, "r²SCAN-D4": -65.5, "ωB97M(2)": -57.5, "CCSD(T)": -57.9}, "200 °C": {"ωB97M-V": -42.4, "PBE0-D3(BJ)": -45.5, "r²SCAN-D4": -48.8, "ωB97M(2)": -42.6, "CCSD(T)": -42.9}, "300 °C": {"ωB97M-V": -32.8, "PBE0-D3(BJ)": -35.3, "r²SCAN-D4": -38.0, "ωB97M(2)": -33.0, "CCSD(T)": -33.2}, "400 °C": {"ωB97M-V": -26.1, "PBE0-D3(BJ)": -28.2, "r²SCAN-D4": -30.5, "ωB97M(2)": -26.2, "CCSD(T)": -26.4}}, "spread_across_methods_in_powers_of_ten": {"100 °C": 8.2, "200 °C": 6.4, "300 °C": 5.2, "400 °C": 4.4}, "°C_at_which_the_ceiling_on_the_forward_rate_reaches_0.01_per_s": {"ωB97M-V": "over 800", "PBE0-D3(BJ)": "over 800", "r²SCAN-D4": "over 800", "ωB97M(2)": "over 800", "CCSD(T)": "over 800"}, "°C_at_which_WF3 → WF2 + F_alone_would_split_1%_of_10_Pa_of_its_reactant_at_equilibrium": {"ωB97M-V": "over 800", "PBE0-D3(BJ)": "over 800", "r²SCAN-D4": "over 800", "ωB97M(2)": "over 800", "CCSD(T)": "over 800"}}, "species": [{"species": "WF3", "spin_in_ωB97M-V": "quartet", "spins_relaxed_in_DFT": ["doublet", "quartet"], "other_low_spins'_electronic_energies_over_it_kJ_per_mol": {"broken-symmetry doublet": {"ωB97M-V": 16.1, "PBE0-D3(BJ)": 32.2, "r²SCAN-D4": 18.5, "ωB97M(2)": 17.0}}, "in_PBE0-D3(BJ)": {"ligands": [{"ligand": "F", "count": 3, "distances_Å": {"W–F": [1.859]}, "summed_bond_order": 0.81, "intrinsic_charge_e": -0.5}], "centre's_charge_e": {"intrinsic": 1.49, "Bader": 2.0}, "dipole_moment_D": 0.0, "highest_filled_level_eV": -6.55, "orbital_gap_eV": 3.79, "zero_point_energy_kJ_per_mol": 15.3, "entropy_at_298_K_J_per_mol_K": 318, "atoms_Å": "W 0.000 0.000 0.000; F 0.495 -0.647 1.670; F -1.505 -0.680 -0.852; F 1.011 1.328 -0.819"}}, {"species": "WF2", "spin_in_ωB97M-V": "triplet", "spins_relaxed_in_DFT": ["singlet", "triplet", "quintet"], "other_low_spins'_electronic_energies_over_it_kJ_per_mol": {"quintet": {"ωB97M-V": 43.4, "PBE0-D3(BJ)": 2.1, "r²SCAN-D4": -11.5, "ωB97M(2)": 38.1}, "broken-symmetry singlet": {"ωB97M-V": 34.8, "PBE0-D3(BJ)": 23.1, "r²SCAN-D4": -13.2, "ωB97M(2)": 36.4}}, "in_PBE0-D3(BJ)": {"ligands": [{"ligand": "F", "count": 2, "distances_Å": {"W–F": [1.815]}, "summed_bond_order": 0.93, "intrinsic_charge_e": -0.43}], "centre's_charge_e": {"intrinsic": 0.85, "Bader": 1.33}, "atoms_Å": "W 0.000 0.000 0.000; F 0.242 1.571 0.875; F -0.242 -1.571 -0.875"}}, {"species": "F", "spin_in_ωB97M-V": "doublet"}], "relaxed_again_in_plane_waves": {"method": "From the same search, relaxed in rev-vdW-DF2 with the spin held, and with vibrations by finite differences. Its entropy is harmonic, at 1 bar, with softer modes raised to 50 cm⁻¹.", "species": [{"species": "WF3", "in_rev-vdW-DF2": {"spin": "quartet", "entropy_at_298_K_J_per_mol_K": 320, "wavenumbers_cm⁻¹_(imaginary_as_negative)": "145 158 158 671 671 674"}, "other_low_spins'_electronic_energies_over_it_kJ_per_mol": {"doublet": {"rev-vdW-DF2": 5.4, "r²SCAN+rVV10": 16.9, "optB88-vdW": 6.0, "RPBE": 20.9}}}]}, "notes_on_the_results": {"doubts": ["The DFT code warned of WF2 in r²SCAN-D4 (unstable start), so that method's value is less sure.", "WF2 has a degenerate ground state, whose spin–orbit lowering (about 15 kJ/mol to first order) is treated only roughly, and may be off by half or more. Every method shares that error.", "The methods disagree on the spin of WF2: the quintet is lower in r²SCAN-D4. Every value is for the triplet.", "The methods disagree on the spin of WF2: the broken-symmetry singlet is lower in r²SCAN-D4. Every value is for the triplet."]}, "run_times": ["search over shapes, conformers and spins, with the learned potential OrbMol-v2, 2 runs (3 to 4 atoms): 12 to 35 s each on 4 vCPUs (AMD EPYC).", "rev-vdW-DF2 relaxations and vibrations in plane waves, in the DFT code (4 atoms): 2,026 s on 8 vCPUs (AMD EPYC).", "single points in four functionals in plane waves, in the DFT code, 5 runs (1 to 4 atoms): 52 to 241 s each on 8 vCPUs (AMD EPYC).", "PBE0-D3(BJ) relaxations and vibrations, in the DFT code, 3 runs (1 to 4 atoms): 5 to 2,619 s each on 4 vCPUs (AMD EPYC).", "single points in four functionals, with PBE0's charges and bond orders, in the DFT code, 6 runs (1 to 4 atoms): 7 to 237 s each on 4 vCPUs (AMD EPYC).", "survey of the ways to fall apart, with the learned potential OrbMol-v2 (4 atoms): 35 s on 4 vCPUs (Intel Xeon).", "PBE0 single points without and with spin–orbit coupling, in the DFT code, 3 runs (2 to 4 atoms): 4 to 47 s each on 4 vCPUs (AMD EPYC).", "CCSD(T) in a triple-zeta basis, and MP2 in a quadruple-zeta one, in the DFT code, 2 runs (3 to 4 atoms): 53 to 93 s each on 8 vCPUs (AMD EPYC).", "CCSD(T) in a triple-zeta basis, and MP2 in a quadruple-zeta one, in the DFT code (1 atoms): 4 s on 4 vCPUs (AMD EPYC)."]}